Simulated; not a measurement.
{"material": "amorphous In₅₆Al₂₃Sn₁₄Zn₇ oxide", "family": "amorphous oxide semiconductors", "design": {"base": "In", "second": "Zn", "second_percent": 7, "third": "Sn", "third_percent": 14, "fourth": "Al", "fourth_percent": 23}, "nominal_atomic_percent": {"Al": 9.07, "In": 22.09, "O": 60.55, "Sn": 5.52, "Zn": 2.76}, "method": "One cell of this glass, which learned potentials quenched from the melt and DFT then relaxed. One cell's values scatter about the glass's. Springs kept the hot anions from pairing. So fast a quench leaves more disorder than a real glass has, and the composition may really crystallise or unmix. VASP then calculated the cells in r²SCAN+rVV10 at one k-point, without spin. A cell counts as relaxed if no force is over 0.15 eV/Å. A learned potential proposes how the ions follow a strain or a field, and directions in which it slides are pinned. That can leave one cell's modulus a fifth too high. The moduli are Voigt's averages, an upper bound. Neighbours are counted within 1.32 times the cation's usual distance to its three nearest anions, and their means are over the cations. The mean bond length averages each kind of bond's median. The formation energy is from the elements' crystals and molecules, whose runs had their own cutoff and k-meshes, with no correction. The electrons' responses are plain r²SCAN's. ε∞ is from our DFT code, by perturbation theory on a 3×3×3 mesh, with the cells as VASP had relaxed them. The ions' part of κ is VASP's, with Born charges from a finite field at one k-point. The spectrum is VASP's, of independent electrons on a 3×3×3 mesh, with the empty bands raised by HSE06's shift. Tauc's line is fitted where α is 30,000 to 200,000 per cm, and no gap is given where it ends well below the cells' lowest transitions. The index is at 633 nm, from our DFT code's ε∞, with that spectrum's dispersion.", "check_against_measurements": {"summary": "Against measurements on dense films and bulk glasses of oxides and oxynitrides, this method's mean error, and its root-mean-square error in a change, were: density 1% low and 5% (45 cases); Young's modulus 18% low and 21% (29 cases); index 1% high and 3% (34 cases); dielectric constant κ 3% low and 37% (76 cases); Tauc gap 13% low and 23% (31 cases, and 1 with no value). Over amorphous materials of all sorts, they were 1% high and 2% for 50 bond lengths, and 1% high and 13% for 53 coordination numbers. No formation energy or thermal conductivity was compared. Those cases had ε∞ from VASP's finite field at one k-point, so the index and κ with our DFT code's ε∞ haven't been compared with measurements.", "properties": {"density": {"bar": "met", "least_change_taken_as_resolved": "12%"}, "Young's modulus": {"bar": "missed, with an error in a change of 21% (23% among films), against a bar of 11% and 64% for predicting no change", "least_change_taken_as_resolved": "26%"}, "refractive index": {"bar": "missed, with an error in a change of 4.1% among films, against a bar of 3.5% and 19% for predicting no change", "least_change_taken_as_resolved": "7%"}, "dielectric constant κ": {"bar": "missed, with an error in a change of 37% (45% among films), against a bar of 15% and 90% for predicting no change", "least_change_taken_as_resolved": "57%"}, "mean bond length": {"bar": "missed, with an error in a change of 2.7% among films, against a bar of 2% and 22% for predicting no change", "least_change_taken_as_resolved": "4%"}, "mean coordination number": {"bar": "missed, with an error in a change of 13% (15% among films), against a bar of 10% and 69% for predicting no change", "least_change_taken_as_resolved": "17%"}}}, "atoms_in_the_cell": {"Al": 9, "In": 21, "O": 58, "Sn": 5, "Zn": 3}, "density_g_per_cm3": 6.004, "youngs_modulus_gpa": 117.762, "mean_coordination": 5.237, "mean_bond_length_angstrom": 2.058, "formation_energy_ev_per_atom": -2.113, "static_dielectric_constant": 14.397, "refractive_index": 2.036, "bulk_modulus_gpa": 102.948, "shear_modulus_gpa": 44.97, "electronic_dielectric_constant": 3.97, "hse06_gap_between_levels_at_gamma_ev": 2.65, "failures": [], "structure_from_the_learned_potential": {"cubic_cell_side_angstrom": 10.673, "positions_angstrom": {"Al": [[5.884, 5.694, 8.79], [8.744, 2.96, 8.663], [4.572, 0.025, 0.133], [7.866, 5.502, 6.086], [3.887, 1.138, 8.414], [1.395, 2.858, 8.547], [10.305, 0.856, 7.213], [8.692, 6.258, 9.151], [7.958, 6.454, 3.335]], "In": [[1.124, 5.987, 9.929], [8.632, 0.654, 0.658], [4.487, 2.123, 3.017], [3.664, 3.581, 10.619], [5.074, 5.451, 3.725], [9.784, 8.353, 1.071], [7.455, 3.023, 3.411], [9.443, 4.622, 0.947], [1.462, 10.488, 9.983], [1.87, 5.062, 2.926], [5.749, 3.15, 6.243], [2.164, 0.188, 6.072], [6.048, 9.309, 2.315], [6.671, 8.452, 9.832], [3.501, 8.268, 8.246], [0.956, 2.47, 1.464], [0.038, 3.361, 5.364], [3.202, 7.901, 1.274], [5.246, 10.62, 5.391], [7.968, 8.918, 5.691], [2.334, 10.246, 2.893]], "O": [[9.561, 4.993, 5.989], [4.314, 1.735, 9.988], [7.801, 6.922, 5.047], [3.96, 3.93, 4.921], [2.276, 7.711, 10.05], [9.606, 2.561, 1.09], [0.774, 3.464, 3.474], [9.425, 9.626, 4.262], [7.131, 6.354, 10.187], [3.925, 8.799, 3.075], [3.436, 10.214, 9.063], [9.387, 7.328, 2.877], [4.277, 6.581, 5.286], [10.433, 6.306, 8.379], [5.239, 0.583, 1.739], [5.965, 1.844, 4.566], [10.193, 7.967, 6.119], [8.917, 4.408, 9.574], [8.067, 1.04, 2.635], [6.121, 10.504, 9.63], [7.804, 9.269, 0.992], [8.952, 2.406, 4.76], [2.334, 6.757, 7.25], [3.679, 9.451, 6.417], [6.502, 9.45, 4.266], [5.252, 7.341, 8.58], [2.479, 1.799, 7.573], [8.335, 4.84, 2.668], [0.352, 1.162, 5.602], [6.383, 6.756, 2.57], [1.662, 9.271, 4.713], [4.883, 4.599, 7.586], [3.409, 0.764, 4.363], [1.343, 1.918, 10.079], [10.242, 10.042, 10.652], [4.991, 8.81, 0.507], [7.473, 2.613, 7.453], [2.834, 10.349, 0.88], [5.129, 4.896, 10.246], [10.371, 2.52, 7.887], [5.725, 3.828, 2.415], [1.144, 6.368, 4.549], [8.476, 8.075, 8.765], [8.349, 1.425, 9.462], [3.522, 6.007, 2.224], [6.49, 9.727, 6.911], [6.812, 4.527, 5.044], [1.068, 8.374, 2.198], [8.841, 10.629, 7.105], [0.712, 10.27, 7.9], [1.478, 4.337, 6.607], [2.201, 4.292, 9.221], [0.911, 4.787, 1.035], [7.441, 5.668, 7.768], [9.785, 6.561, 0.076], [0.575, 0.705, 2.61], [5.154, 1.312, 7.217], [2.977, 3.022, 1.831]], "Sn": [[0.436, 6.205, 6.54], [9.687, 0.832, 3.825], [7.067, 0.63, 8.041], [0.15, 8.118, 4.075], [3.372, 5.181, 6.426]], "Zn": [[9.931, 8.923, 7.991], [3.394, 8.181, 4.856], [6.195, 5.5, 1.044]]}}, "structure_relaxed_by_dft": {"cubic_cell_side_angstrom": 10.653, "positions_angstrom": {"Al": [[5.871, 5.667, 8.774], [8.741, 2.964, 8.626], [4.563, 0.036, 0.139], [7.846, 5.488, 6.075], [3.882, 1.146, 8.403], [1.393, 2.878, 8.506], [10.283, 0.827, 7.202], [8.675, 6.245, 9.133], [7.944, 6.452, 3.33]], "In": [[1.115, 5.988, 9.921], [8.594, 0.652, 0.647], [4.47, 2.128, 3.019], [3.633, 3.583, 10.608], [5.075, 5.461, 3.721], [9.769, 8.345, 1.071], [7.443, 3.009, 3.384], [9.427, 4.631, 0.954], [1.459, 10.475, 9.966], [1.907, 5.006, 2.944], [5.747, 3.143, 6.236], [2.155, 0.182, 6.059], [6.04, 9.281, 2.321], [6.654, 8.431, 9.825], [3.498, 8.26, 8.229], [0.932, 2.465, 1.458], [0.032, 3.33, 5.372], [3.194, 7.884, 1.276], [5.235, 10.601, 5.383], [7.967, 8.902, 5.697], [2.335, 10.237, 2.887]], "O": [[9.538, 4.972, 5.994], [4.307, 1.743, 9.977], [7.79, 6.911, 5.044], [3.897, 3.954, 4.859], [2.265, 7.716, 10.028], [9.551, 2.567, 1.11], [0.76, 3.436, 3.48], [9.411, 9.596, 4.24], [7.125, 6.323, 10.177], [3.927, 8.789, 3.076], [3.441, 10.203, 9.054], [9.386, 7.301, 2.868], [4.302, 6.581, 5.3], [10.419, 6.368, 8.36], [5.226, 0.583, 1.751], [5.947, 1.849, 4.561], [10.173, 7.948, 6.095], [8.96, 4.406, 9.537], [8.029, 1.02, 2.626], [6.129, 10.501, 9.639], [7.792, 9.244, 0.997], [8.921, 2.397, 4.749], [2.327, 6.759, 7.224], [3.676, 9.439, 6.409], [6.509, 9.444, 4.269], [5.237, 7.314, 8.577], [2.478, 1.8, 7.554], [8.314, 4.837, 2.672], [0.34, 1.14, 5.59], [6.375, 6.767, 2.564], [1.661, 9.252, 4.702], [4.865, 4.583, 7.559], [3.391, 0.78, 4.362], [1.325, 1.933, 10.048], [10.214, 10.026, 10.617], [4.972, 8.799, 0.503], [7.466, 2.609, 7.426], [2.828, 10.355, 0.878], [5.124, 4.856, 10.214], [10.357, 2.507, 7.846], [5.714, 3.831, 2.395], [1.154, 6.339, 4.54], [8.436, 8.06, 8.73], [8.352, 1.43, 9.43], [3.531, 5.989, 2.211], [6.467, 9.697, 6.914], [6.783, 4.528, 5.028], [1.078, 8.36, 2.183], [8.818, 10.593, 7.08], [0.721, 10.232, 7.885], [1.471, 4.314, 6.616], [2.195, 4.308, 9.195], [0.92, 4.78, 1.047], [7.424, 5.638, 7.758], [9.764, 6.558, 0.071], [0.563, 0.692, 2.59], [5.153, 1.313, 7.212], [2.956, 3.018, 1.84]], "Sn": [[0.436, 6.187, 6.523], [9.657, 0.823, 3.808], [7.058, 0.623, 8.029], [0.163, 8.093, 4.061], [3.358, 5.18, 6.407]], "Zn": [[9.949, 8.851, 7.991], [3.396, 8.163, 4.853], [6.179, 5.465, 1.046]]}}, "run_times": ["r²SCAN response to a field in our DFT code, 4 runs (96 to 104 atoms): 25 to 30 s each on one H100."]}